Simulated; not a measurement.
{"formula": "La5PtTe4", "space_group": "I4/mmm", "property": "relaxed structure and formation energy", "method": {"name": "r²SCAN+rVV10", "program": "our DFT code"}, "notes": ["A learned potential took the relaxation's first steps, and DFT finished it. No distortion of lower symmetry was looked for, except any that an order of spins or orbitals brings, so the crystal may be unstable against one.", "The values with spin–orbit coupling rest on a further run, with no atom moved. All the others leave it out. In our tests on six compounds, our DFT code and VASP differed by 0.01 eV per atom on average in the coupling's effect on the formation energy.", "The hull is built from a list of measured and predicted phases of these elements, in the same method. Most of those were relaxed by a learned potential and then loosely by DFT, which in a few left the potential's cell as it was.", "In our tests the cohesive energies of 22 transition metals missed by 0.4 eV per atom on average, and a compound carries its elements' errors in proportion.", "The states at the Fermi level are averaged over about 0.1 eV.", "A label such as La1 counts that element's sites, in the structure's order.", "The formation energy is relative to double hcp La, fcc Pt and trigonal Te.", "Our list of phases has no other structure of this formula, so none was compared."], "values": {"formation_energy_eV_per_atom": -1.678, "energy_above_hull_meV_per_atom": 45, "cohesive_energy_eV_per_atom": 5.41, "band_gap_eV": 0.0, "states_at_fermi_level_per_eV_per_atom": 0.75, "unenhanced_sommerfeld_coefficient_mJ_per_K2_per_mol_of_atoms": 1.76, "density_g_per_cm3": 7.13, "volume_Å3_per_atom": 32.6, "magnetic_order": "none", "formation_energy_with_spin_orbit_eV_per_atom": -1.668, "band_gap_with_spin_orbit_eV": 0.0, "states_at_fermi_level_with_spin_orbit_per_eV_per_atom": 0.7, "dimensions_of_bonding": 3, "is_polar": false, "nearest_neighbours_Å": {"La–Pt": 2.79, "La–Te": 3.23}, "neighbours": {"La1": "4 Pt at 3.20 Å and 2 Te at 3.24 Å", "La2": "6 Te (4 at 3.23, 1 at 3.25 and 1 at 3.27 Å) [LaTe₆ octahedron, angles 83 to 97°]", "La3": "1 Pt at 2.79 Å and 5 Te (4 at 3.24 and 1 at 3.33 Å)", "Pt": "6 La (2 at 2.79 and 4 at 3.20 Å, the nearest two 180° apart) [octahedron, uneven bonds]", "Te1": "6 La (5 at 3.24 and 1 at 3.27 Å)", "Te2": "6 La (4 at 3.23, 1 at 3.25 and 1 at 3.33 Å)"}, "lowest_mixture_of_other_formulas": [{"formula": "La6PtTe5", "space_group": "C2/m", "share_of_atoms": 0.96, "formation_energy_eV_per_atom": -1.743, "structure_is_from": "Alexandria"}, {"formula": "LaPt", "space_group": "Cmcm", "share_of_atoms": 0.04, "formation_energy_eV_per_atom": -1.237, "structure_is_from": "the Materials Project"}], "energy_above_that_mixture_meV_per_atom": 45}, "structure": {"cell": {"a": 4.532, "c": 31.751}, "sites": [["La", "2a", 0, 0, 0], ["La", "4e", 0, 0, 0.2049], ["La", "4e", 0, 0, 0.4121], ["Pt", "2b", 0, 0, 0.5], ["Te", "4e", 0, 0, 0.102], ["Te", "4e", 0, 0, 0.3072]], "relaxed_in": "r²SCAN+rVV10", "before_relaxation": {"source": "a calculated one from the Alexandria database", "space_group": "I4/mmm", "cell": {"a": 4.545, "c": 31.852}, "sites": [["La", "2a", 0, 0, 0], ["La", "4e", 0, 0, 0.2045], ["La", "4e", 0, 0, 0.4109], ["Pt", "2b", 0, 0, 0.5], ["Te", "4e", 0, 0, 0.1021], ["Te", "4e", 0, 0, 0.3067]]}}, "notes_on_the_results": {"notes": ["Through its 2 Te, La1 shares corners with 10 La (La–Te–La 82 to 180°). Through its 6 Te, La2 shares edges with 12 La, and corners with 6 La (La–Te–La 166 to 180°). Through its 5 Te, La3 shares edges with 8 La, and corners with 9 La (La–Te–La 82 to 180°). That count leaves out Pt.", "Weak moments appear on a coarse mesh of k-points, but not on the finest."], "on_the_method": {"known_error": "On compounds with a large volume per atom in our tests, it missed measured formation enthalpies by 0.06 eV per atom and volumes by 1.7% on average. Its competing phases and elements may have used any of our builds. Put on one zero, their energies agreed within 0.13 meV per atom in nine of ten, but about one magnetic run in fifty ended in another state."}}, "run_times": {"relaxation_and_ground_state": ["The learned potential PET-MAD, first guess at the structure, which DFT may not use (10 atoms): 14 s on 4 vCPUs (AMD EPYC).", "Our DFT code, r²SCAN+rVV10 single point, 5 runs (10 atoms): from 14 s (128 k-points, light settings) to 23 s (128 k-points, spin-polarised, light settings) on 4 vCPUs (AMD EPYC), summing to 93 s.", "Our DFT code, r²SCAN+rVV10 single point, 2 runs (10 atoms, 256 k-points, spin-polarised): 20 to 22 s each on 16 vCPUs (AMD EPYC).", "Our DFT code, r²SCAN+rVV10 relaxation (10 atoms, 128 k-points, spin-polarised, 5 steps): 22 s on 16 vCPUs (AMD EPYC).", "Our DFT code, r²SCAN+rVV10 single point with band energies (10 atoms, 144 k-points, bands at 91 k-points): 14 s on 16 vCPUs (AMD EPYC).", "Our DFT code, r²SCAN+rVV10 single point with density of states (10 atoms, 81 k-points, 648-point k-mesh for the density of states): 11 s on 16 vCPUs (AMD EPYC).", "Our DFT code, r²SCAN+rVV10+SOC single point with density of states (10 atoms, 81 k-points, 648-point k-mesh for the density of states): 34 s on 16 vCPUs (AMD EPYC).", "Together these used 40 vCPU-minutes."]}}